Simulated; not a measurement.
{"material": "amorphous Al₀.₆Ta₀.₄O₁.₉ on Ge", "family": "amorphous insulators on silicon, germanium and other cubic channels", "design": {"channel": "Ge", "host": "Al", "guest": "Ta", "share": 0.4, "nitrogen": 0}, "what": "one periodic stack of amorphous Al₀.₆Ta₀.₄O₁.₉ and Ge(001), with two interfaces", "formula": "Al29Ta19Ge88O107", "method": "A stack is periodic, with two abrupt interfaces on Ge(001), and has no native oxide, interlayer, hydrogen or fixed charge. The insulator has just enough extra anions to take the electrons of the faces' cut bonds. The insulator was melted and quenched between the faces by the learned potential PET-MAD, with every mass set to 25 u, under restraints that keep the channel whole, its back bonds free of anions, the anions apart and the film unpolarised. Then r²SCAN relaxed it for up to about eight steps at one k-point, with the channel's inner planes held, and lined up the two sides by the potentials at their atoms. The insulator's edges are medians over 6 cells of the glass alone, which PET-MAD quenched and r²SCAN relaxed. They are from PBE0 with 1/ε∞ of exact exchange, in one snapshot of PET-MAD's zero-point and 300 K vibrations. The channel's edges are HSE06's at r²SCAN's lattice, with the valence edge raised as spin–orbit coupling raises r²SCAN's. The code is our DFT code, but for the channel's lattice and spin–orbit shift and the glass's ε∞, which are VASP's.", "check_against_measurements": {"summary": "This method failed its check, against internal photoemission from one group on 12 channels and photoemission from seven groups on silicon. Between channels, a change in the insulator's conduction edge over the channel's valence edge was 0.68 eV off (root mean square), where 0.5 was allowed and predicting no change gives 0.70. A change of insulator was 0.69 eV off for electrons, against 0.64, and 0.87 for holes, against 0.92. Without silica, both were about twice as far off as predicting no change. Against internal photoemission, the conduction edges of insulators other than silica lay 0.5 eV too low on silicon, on average, and 0.5 eV too high on germanium. Barriers for holes were 0.7 eV too high on average, and Al₂O₃'s and HfO₂'s on silicon 0.9 to 2.3 eV too high. Nine of the alloy channels weren't compared, SiGe among them. The channel's gap, which the barrier for electrons subtracts, is unchecked, as are the density, the permittivity and the bonds.", "properties": {}}, "caveats": ["The potential feels no long-range field, and it sets where the ions near the interface end up, and so the interface's dipole. Melting eight pairs again in r²SCAN moved their mean barriers by up to 0.7 eV, and the standard errors leave that out.", "A stack has a gap if r²SCAN gives it over 0.3 eV at its one k-point. The others are averaged in, and the mean is unsound if they are the majority.", "By our own rule, a cell is partly crystallised if its cations' strongest Bragg peak is over half a perfect crystal's. Glassy ones have 0.15 to 0.4 of it, and some lie between.", "The hybrid's gaps of these glasses can miss those of real films by about 2 eV either way. Silica's is 9.9 eV against a measured 8.9 (Afanas'ev and Stesmans, 2000)."], "against_photoemission": "This very pair wasn't compared. In the check's Al₂O₃ on Ge, the insulator's conduction edge over the channel's valence edge is 0.58 eV above one group's measured value, and the barrier for holes is 0.48 eV above what follows from that group's gap of the insulator. This design may miss by another amount.", "this_stack": {"electron_barrier_ev": 2.481, "hole_barrier_ev": 3.388, "r2scan_gap_at_one_k_point_ev": 0.782}, "mean_of_all_stacks": {"electron_barrier_ev": 2.31, "hole_barrier_ev": 3.56, "percent_with_a_gap": 100.0}, "partly_crystallised": false, "strongest_bragg_peak_of_the_cations": 0.271, "mean_atom_of_the_channel_faces": {"bonds_to_insulator_anions": 2.188, "bonds_to_insulator_cations": 0.125, "bonds_along_the_face": 0.0, "share_with_under_four_bonds": 0.0}, "largest_force_left_ev_angstrom": 0.057, "quench_ps": 13.8, "structure_from_learned_potential": {"lattice_angstrom": [[11.361, 0.0, 0.0], [0.0, 11.361, 0.0], [0.0, 0.0, 34.196]], "sites_fractional": [["Ge", 0.0331, 0.0221, 0.4128], ["Ge", 0.2432, 0.2499, 0.4172], ["Ge", 0.0251, 0.5098, 0.4191], ["Ge", 0.2309, 0.7237, 0.4127], ["Ge", 0.5154, 0.0321, 0.4129], ["Ge", 0.732, 0.2294, 0.419], ["Ge", 0.5018, 0.4718, 0.4076], ["Ge", 0.6747, 0.789, 0.4297], ["Ge", 0.1303, 0.3796, 0.3739], ["Ge", 0.3742, 0.1368, 0.3739], ["Ge", 0.1252, 0.8715, 0.3722], ["Ge", 0.3829, 0.6221, 0.3738], ["Ge", 0.6418, 0.3638, 0.37], ["Ge", 0.8792, 0.1276, 0.3769], ["Ge", 0.6207, 0.8903, 0.3707], ["Ge", 0.866, 0.6369, 0.3846], ["Ge", 0.9997, 0.2534, 0.3339], ["Ge", 0.2546, 0.001, 0.3335], ["Ge", 0.9955, 0.7432, 0.3338], ["Ge", 0.2542, 0.5024, 0.332], ["Ge", 0.5015, 0.2517, 0.3312], ["Ge", 0.7591, 0.0059, 0.3326], ["Ge", 0.501, 0.7526, 0.3325], ["Ge", 0.7621, 0.5063, 0.3347], ["Ge", 0.125, 0.125, 0.2907], ["Ge", 0.375, 0.375, 0.2907], ["Ge", 0.125, 0.625, 0.2907], ["Ge", 0.375, 0.875, 0.2907], ["Ge", 0.625, 0.125, 0.2907], ["Ge", 0.875, 0.375, 0.2907], ["Ge", 0.625, 0.625, 0.2907], ["Ge", 0.875, 0.875, 0.2907], ["Ge", 0.0, 0.0, 0.2492], ["Ge", 0.25, 0.25, 0.2492], ["Ge", 0.0, 0.5, 0.2492], ["Ge", 0.25, 0.75, 0.2492], ["Ge", 0.5, 0.0, 0.2492], ["Ge", 0.75, 0.25, 0.2492], ["Ge", 0.5, 0.5, 0.2492], ["Ge", 0.75, 0.75, 0.2492], ["Ge", 0.125, 0.375, 0.2076], ["Ge", 0.375, 0.125, 0.2076], ["Ge", 0.125, 0.875, 0.2076], ["Ge", 0.375, 0.625, 0.2076], ["Ge", 0.625, 0.375, 0.2076], ["Ge", 0.875, 0.125, 0.2076], ["Ge", 0.625, 0.875, 0.2076], ["Ge", 0.875, 0.625, 0.2076], ["Ge", 0.0, 0.25, 0.1661], ["Ge", 0.25, 0.0, 0.1661], ["Ge", 0.0, 0.75, 0.1661], ["Ge", 0.25, 0.5, 0.1661], ["Ge", 0.5, 0.25, 0.1661], ["Ge", 0.75, 0.0, 0.1661], ["Ge", 0.5, 0.75, 0.1661], ["Ge", 0.75, 0.5, 0.1661], ["Ge", 0.125, 0.125, 0.1246], ["Ge", 0.375, 0.375, 0.1246], ["Ge", 0.125, 0.625, 0.1246], ["Ge", 0.375, 0.875, 0.1246], ["Ge", 0.625, 0.125, 0.1246], ["Ge", 0.875, 0.375, 0.1246], ["Ge", 0.625, 0.625, 0.1246], ["Ge", 0.875, 0.875, 0.1246], ["Ge", 0.0003, 0.998, 0.0818], ["Ge", 0.2494, 0.2537, 0.0842], ["Ge", 0.9988, 0.4995, 0.0828], ["Ge", 0.2485, 0.7554, 0.0839], ["Ge", 0.5005, 0.9991, 0.0837], ["Ge", 0.7466, 0.2553, 0.0821], ["Ge", 0.5081, 0.4932, 0.0814], ["Ge", 0.7516, 0.7486, 0.0807], ["Ge", 0.1125, 0.361, 0.0428], ["Ge", 0.3773, 0.1299, 0.0452], ["Ge", 0.1307, 0.8797, 0.0392], ["Ge", 0.3731, 0.6219, 0.0474], ["Ge", 0.6352, 0.3765, 0.0338], ["Ge", 0.87, 0.1256, 0.0434], ["Ge", 0.6217, 0.8758, 0.0414], ["Ge", 0.8785, 0.6222, 0.0385], ["Ge", 0.9912, 0.2326, 0.9967], ["Ge", 0.2318, 0.041, 0.0018], ["Ge", 0.033, 0.7262, 0.0003], ["Ge", 0.229, 0.5125, 0.0103], ["Ge", 0.516, 0.2212, 0.9989], ["Ge", 0.7296, 0.0229, 0.0019], ["Ge", 0.4878, 0.7464, 0.0051], ["Ge", 0.8002, 0.4699, 0.9919], ["Ta", 0.5575, 0.7253, 0.7139], ["Ta", 0.08, 0.2077, 0.6428], ["Al", 0.0433, 0.0909, 0.8318], ["O", 0.461, 0.7046, 0.6687], ["O", 0.7763, 0.5178, 0.5039], ["Ta", 0.4514, 0.5772, 0.6309], ["O", 0.6224, 0.1274, 0.4345], ["O", 0.3645, 0.5569, 0.7839], ["O", 0.396, 0.8123, 0.9694], ["O", 0.6326, 0.8887, 0.5546], ["O", 0.742, 0.6507, 0.5894], ["Al", 0.8444, 0.5488, 0.8998], ["Al", 0.4309, 0.419, 0.4788], ["O", 0.5804, 0.2677, 0.7627], ["Al", 0.6224, 0.5584, 0.8435], ["Ta", 0.1931, 0.4787, 0.6353], ["O", 0.1194, 0.2005, 0.8071], ["O", 0.2326, 0.2838, 0.4713], ["O", 0.548, 0.4356, 0.8259], ["O", 0.0309, 0.7317, 0.8041], ["Al", 0.2303, 0.6208, 0.4894], ["O", 0.5882, 0.1854, 0.8386], ["O", 0.5812, 0.6865, 0.8165], ["Al", 0.6224, 0.3101, 0.8094], ["O", 0.9439, 0.1867, 0.9446], ["Al", 0.0072, 0.6426, 0.6861], ["O", 0.6412, 0.681, 0.5209], ["O", 0.8105, 0.4193, 0.6051], ["O", 0.3742, 0.4071, 0.8873], ["O", 0.7509, 0.658, 0.4412], ["O", 0.9786, 0.6162, 0.8881], ["O", 0.4512, 0.2947, 0.5066], ["O", 0.4586, 0.2376, 0.6934], ["O", 0.0878, 0.1331, 0.595], ["O", 0.582, 0.5806, 0.7364], ["Al", 0.8316, 0.2642, 0.6983], ["O", 0.3448, 0.3136, 0.8151], ["Al", 0.0658, 0.6161, 0.8422], ["O", 0.8176, 0.9813, 0.9606], ["Ta", 0.1117, 0.9259, 0.7037], ["O", 0.3042, 0.4668, 0.9663], ["O", 0.7042, 0.1797, 0.6899], ["O", 0.9473, 0.5716, 0.5589], ["Ta", 0.7572, 0.5584, 0.7256], ["O", 0.9971, 0.4136, 0.4624], ["Al", 0.5417, 0.7611, 0.5514], ["Al", 0.8676, 0.4168, 0.8337], ["Ta", 0.3388, 0.4775, 0.8347], ["O", 0.9158, 0.0517, 0.8068], ["Al", 0.4318, 0.8179, 0.4699], ["O", 0.1379, 0.6045, 0.6041], ["O", 0.6661, 0.8288, 0.7357], ["O", 0.417, 0.8223, 0.5221], ["O", 0.3227, 0.8365, 0.8098], ["O", 0.7812, 0.4173, 0.7003], ["O", 0.7174, 0.0651, 0.764], ["O", 0.3912, 0.3773, 0.4285], ["O", 0.7633, 0.5117, 0.857], ["O", 0.9048, 0.5974, 0.6513], ["Al", 0.1489, 0.1168, 0.549], ["O", 0.3586, 0.5452, 0.4915], ["Al", 0.9905, 0.0261, 0.5027], ["Al", 0.3796, 0.9414, 0.7523], ["O", 0.1002, 0.0697, 0.6742], ["Al", 0.2143, 0.8533, 0.8467], ["O", 0.2705, 0.8808, 0.5891], ["Ta", 0.3123, 0.3451, 0.9314], ["Ta", 0.6327, 0.6939, 0.9247], ["O", 0.9221, 0.3746, 0.9829], ["O", 0.1416, 0.5036, 0.5192], ["O", 0.2936, 0.0681, 0.5296], ["O", 0.5566, 0.8377, 0.9141], ["Al", 0.3376, 0.3303, 0.6916], ["O", 0.1418, 0.6095, 0.4416], ["O", 0.7674, 0.5709, 0.7796], ["O", 0.4432, 0.9579, 0.4509], ["Al", 0.0958, 0.6154, 0.5563], ["O", 0.9602, 0.5276, 0.8132], ["Al", 0.0104, 0.2757, 0.9052], ["O", 0.9174, 0.6336, 0.7302], ["O", 0.1377, 0.7404, 0.8703], ["O", 0.4393, 0.7877, 0.7503], ["O", 0.4844, 0.6813, 0.5897], ["O", 0.031, 0.9319, 0.749], ["Al", 0.8337, 0.1592, 0.7793], ["Ta", 0.4239, 0.7006, 0.8028], ["O", 0.5689, 0.5865, 0.8921], ["O", 0.9006, 0.2273, 0.7408], ["O", 0.9334, 0.2494, 0.6591], ["O", 0.1406, 0.1277, 0.4256], ["O", 0.1228, 0.5419, 0.6796], ["O", 0.7098, 0.8929, 0.467], ["Ta", 0.4036, 0.9239, 0.9262], ["O", 0.9614, 0.9051, 0.8951], ["Al", 0.7144, 0.9123, 0.7768], ["Al", 0.9432, 0.4262, 0.5811], ["O", 0.2588, 0.2954, 0.7349], ["O", 0.5001, 0.0104, 0.7291], ["Ta", 0.8948, 0.038, 0.9152], ["O", 0.3328, 0.4982, 0.6015], ["Al", 0.8567, 0.3942, 0.4898], ["O", 0.5958, 0.6634, 0.9788], ["O", 0.7037, 0.6566, 0.6816], ["O", 0.2172, 0.3003, 0.6563], ["Ta", 0.1046, 0.34, 0.5072], ["Ta", 0.2551, 0.882, 0.5396], ["O", 0.7675, 0.5143, 0.944], ["Al", 0.9027, 0.6582, 0.7848], ["O", 0.4877, 0.0448, 0.8968], ["O", 0.9275, 0.3825, 0.8817], ["O", 0.2975, 0.8942, 0.8886], ["O", 0.0028, 0.1386, 0.8788], ["O", 0.4299, 0.2533, 0.9557], ["O", 0.1374, 0.6164, 0.9877], ["O", 0.0616, 0.7875, 0.681], ["O", 0.3135, 0.0284, 0.9573], ["O", 0.2645, 0.9143, 0.7187], ["O", 0.8611, 0.7681, 0.5265], ["Al", 0.0192, 0.7589, 0.9048], ["Ta", 0.5755, 0.1577, 0.7225], ["O", 0.5416, 0.7263, 0.4509], ["O", 0.1052, 0.9497, 0.8281], ["Ta", 0.7578, 0.5543, 0.6316], ["O", 0.0678, 0.3785, 0.6086], ["O", 0.3485, 0.4754, 0.6718], ["O", 0.9855, 0.9634, 0.4572], ["O", 0.1786, 0.7225, 0.5286], ["O", 0.9468, 0.3554, 0.5327], ["O", 0.2139, 0.2735, 0.5445], ["O", 0.0072, 0.78, 0.9545], ["O", 0.5913, 0.4972, 0.6354], ["O", 0.1822, 0.5067, 0.84], ["O", 0.7589, 0.0604, 0.8856], ["O", 0.0531, 0.1678, 0.5091], ["O", 0.1249, 0.144, 0.9867], ["O", 0.6181, 0.1142, 0.9798], ["O", 0.3298, 0.0687, 0.7789], ["O", 0.565, 0.4841, 0.4579], ["Al", 0.8033, 0.6302, 0.542], ["Al", 0.3303, 0.213, 0.5133], ["Ta", 0.6111, 0.0442, 0.8605], ["O", 0.3792, 0.6347, 0.8522], ["O", 0.8523, 0.0214, 0.5249], ["Ta", 0.263, 0.2164, 0.7819], ["O", 0.786, 0.2971, 0.8105], ["O", 0.8394, 0.8219, 0.7896], ["O", 0.7829, 0.7067, 0.9066], ["O", 0.1011, 0.9637, 0.5343], ["Al", 0.9828, 0.8881, 0.7968], ["O", 0.7832, 0.2927, 0.4621], ["Al", 0.6551, 0.5967, 0.4777], ["O", 0.2873, 0.7609, 0.4609], ["O", 0.1586, 0.3025, 0.9187], ["O", 0.6216, 0.9338, 0.8212], ["Ta", 0.7575, 0.8908, 0.5196]]}, "structure_after_r2scan": {"lattice_angstrom": [[11.361, 0.0, 0.0], [0.0, 11.361, 0.0], [0.0, 0.0, 34.196]], "sites_fractional": [["Ge", 0.0206, 0.0199, 0.4115], ["Ge", 0.226, 0.2477, 0.4151], ["Ge", 0.0058, 0.516, 0.4173], ["Ge", 0.217, 0.7238, 0.4124], ["Ge", 0.504, 0.0315, 0.4124], ["Ge", 0.7191, 0.2303, 0.4172], ["Ge", 0.486, 0.4702, 0.4075], ["Ge", 0.6567, 0.7834, 0.4303], ["Ge", 0.1166, 0.3828, 0.3741], ["Ge", 0.3658, 0.1388, 0.3738], ["Ge", 0.1148, 0.8706, 0.3712], ["Ge", 0.3722, 0.6234, 0.3745], ["Ge", 0.633, 0.3702, 0.3699], ["Ge", 0.8705, 0.1293, 0.3764], ["Ge", 0.6116, 0.8887, 0.3714], ["Ge", 0.8546, 0.6539, 0.3824], ["Ge", 0.9957, 0.2511, 0.3328], ["Ge", 0.2514, 0.9988, 0.3332], ["Ge", 0.992, 0.7378, 0.3317], ["Ge", 0.2488, 0.4988, 0.3319], ["Ge", 0.4985, 0.2502, 0.331], ["Ge", 0.7541, 0.0018, 0.3327], ["Ge", 0.4963, 0.7496, 0.3322], ["Ge", 0.7619, 0.5091, 0.334], ["Ge", 0.125, 0.125, 0.2907], ["Ge", 0.375, 0.375, 0.2907], ["Ge", 0.125, 0.625, 0.2907], ["Ge", 0.375, 0.875, 0.2907], ["Ge", 0.625, 0.125, 0.2907], ["Ge", 0.875, 0.375, 0.2907], ["Ge", 0.625, 0.625, 0.2907], ["Ge", 0.875, 0.875, 0.2907], ["Ge", 0.0, 0.0, 0.2492], ["Ge", 0.25, 0.25, 0.2492], ["Ge", 0.0, 0.5, 0.2492], ["Ge", 0.25, 0.75, 0.2492], ["Ge", 0.5, 0.0, 0.2492], ["Ge", 0.75, 0.25, 0.2492], ["Ge", 0.5, 0.5, 0.2492], ["Ge", 0.75, 0.75, 0.2492], ["Ge", 0.125, 0.375, 0.2076], ["Ge", 0.375, 0.125, 0.2076], ["Ge", 0.125, 0.875, 0.2076], ["Ge", 0.375, 0.625, 0.2076], ["Ge", 0.625, 0.375, 0.2076], ["Ge", 0.875, 0.125, 0.2076], ["Ge", 0.625, 0.875, 0.2076], ["Ge", 0.875, 0.625, 0.2076], ["Ge", 0.0, 0.25, 0.1661], ["Ge", 0.25, 0.0, 0.1661], ["Ge", 0.0, 0.75, 0.1661], ["Ge", 0.25, 0.5, 0.1661], ["Ge", 0.5, 0.25, 0.1661], ["Ge", 0.75, 0.0, 0.1661], ["Ge", 0.5, 0.75, 0.1661], ["Ge", 0.75, 0.5, 0.1661], ["Ge", 0.125, 0.125, 0.1246], ["Ge", 0.375, 0.375, 0.1246], ["Ge", 0.125, 0.625, 0.1246], ["Ge", 0.375, 0.875, 0.1246], ["Ge", 0.625, 0.125, 0.1246], ["Ge", 0.875, 0.375, 0.1246], ["Ge", 0.625, 0.625, 0.1246], ["Ge", 0.875, 0.875, 0.1246], ["Ge", 0.9982, 0.9983, 0.0828], ["Ge", 0.2484, 0.2551, 0.0847], ["Ge", 0.9973, 0.5005, 0.0826], ["Ge", 0.249, 0.7548, 0.0838], ["Ge", 0.4982, 0.9999, 0.0839], ["Ge", 0.7446, 0.2561, 0.0821], ["Ge", 0.5072, 0.496, 0.0807], ["Ge", 0.75, 0.7478, 0.0808], ["Ge", 0.108, 0.3569, 0.0429], ["Ge", 0.3731, 0.1297, 0.0451], ["Ge", 0.1247, 0.877, 0.0404], ["Ge", 0.3698, 0.622, 0.0444], ["Ge", 0.6323, 0.3761, 0.0326], ["Ge", 0.8668, 0.124, 0.0437], ["Ge", 0.6175, 0.875, 0.041], ["Ge", 0.8754, 0.6223, 0.0375], ["Ge", 0.9855, 0.2269, 0.9961], ["Ge", 0.2238, 0.0376, 0.0048], ["Ge", 0.0284, 0.7281, 0.9999], ["Ge", 0.2197, 0.5101, 0.011], ["Ge", 0.5088, 0.2212, 0.9987], ["Ge", 0.7224, 0.0237, 0.0029], ["Ge", 0.4917, 0.7443, 0.0023], ["Ge", 0.8, 0.4674, 0.992], ["Ta", 0.5327, 0.7265, 0.7109], ["Ta", 0.0515, 0.2021, 0.6416], ["Al", 0.0167, 0.0903, 0.8299], ["O", 0.4317, 0.6987, 0.6672], ["O", 0.7536, 0.5149, 0.505], ["Ta", 0.4247, 0.5721, 0.629], ["O", 0.611, 0.1277, 0.4333], ["O", 0.3496, 0.5534, 0.7841], ["O", 0.4391, 0.8027, 0.955], ["O", 0.61, 0.8864, 0.5553], ["O", 0.7172, 0.6428, 0.5893], ["Al", 0.8139, 0.5762, 0.9016], ["Al", 0.4096, 0.4163, 0.4782], ["O", 0.555, 0.2693, 0.7646], ["Al", 0.6037, 0.5565, 0.8445], ["Ta", 0.1664, 0.4735, 0.635], ["O", 0.0849, 0.2076, 0.8068], ["O", 0.2115, 0.2828, 0.4699], ["O", 0.5298, 0.4324, 0.8289], ["O", 0.0027, 0.7345, 0.8017], ["Al", 0.21, 0.6201, 0.4888], ["O", 0.578, 0.1758, 0.8391], ["O", 0.5624, 0.6817, 0.8161], ["Al", 0.6012, 0.3058, 0.8117], ["O", 0.9335, 0.1833, 0.9445], ["Al", 0.9808, 0.639, 0.6848], ["O", 0.6184, 0.6802, 0.5212], ["O", 0.7865, 0.4115, 0.6036], ["O", 0.3553, 0.4175, 0.8877], ["O", 0.7289, 0.6526, 0.443], ["O", 0.9517, 0.628, 0.8868], ["O", 0.4275, 0.293, 0.5065], ["O", 0.4248, 0.233, 0.6971], ["O", 0.0624, 0.13, 0.5935], ["O", 0.5569, 0.5844, 0.7358], ["Al", 0.7993, 0.2601, 0.6965], ["O", 0.3137, 0.3202, 0.8155], ["Al", 0.0387, 0.6211, 0.8401], ["O", 0.8065, 0.9789, 0.9612], ["Ta", 0.087, 0.922, 0.703], ["O", 0.2874, 0.4592, 0.9663], ["O", 0.6692, 0.1783, 0.6902], ["O", 0.9249, 0.568, 0.559], ["Ta", 0.7294, 0.5542, 0.7244], ["O", 0.9786, 0.4167, 0.461], ["Al", 0.5183, 0.7605, 0.5511], ["Al", 0.8498, 0.4162, 0.8351], ["Ta", 0.3138, 0.4822, 0.8356], ["O", 0.888, 0.0524, 0.8055], ["Al", 0.4133, 0.8207, 0.4694], ["O", 0.1149, 0.6016, 0.6039], ["O", 0.6399, 0.8342, 0.7312], ["O", 0.3949, 0.8227, 0.5218], ["O", 0.3049, 0.8454, 0.8054], ["O", 0.7512, 0.4152, 0.6968], ["O", 0.6918, 0.0685, 0.7623], ["O", 0.3743, 0.3755, 0.4277], ["O", 0.7455, 0.5144, 0.8596], ["O", 0.8783, 0.5923, 0.6501], ["Al", 0.1244, 0.1147, 0.5476], ["O", 0.3367, 0.5423, 0.4908], ["Al", 0.9671, 0.0238, 0.5012], ["Al", 0.3456, 0.9379, 0.7582], ["O", 0.0774, 0.0649, 0.6726], ["Al", 0.1933, 0.8579, 0.8423], ["O", 0.2451, 0.8793, 0.5879], ["Ta", 0.3006, 0.3407, 0.9308], ["Ta", 0.5914, 0.7227, 0.922], ["O", 0.9252, 0.3736, 0.986], ["O", 0.1201, 0.5016, 0.519], ["O", 0.2699, 0.0664, 0.5287], ["O", 0.5458, 0.8731, 0.8968], ["Al", 0.3055, 0.327, 0.6922], ["O", 0.1272, 0.6095, 0.4404], ["O", 0.7415, 0.5675, 0.7783], ["O", 0.429, 0.9608, 0.4508], ["Al", 0.0738, 0.6121, 0.5558], ["O", 0.9336, 0.5318, 0.8127], ["Al", 0.0014, 0.266, 0.9034], ["O", 0.8892, 0.6307, 0.7285], ["O", 0.1198, 0.7432, 0.8666], ["O", 0.4167, 0.7822, 0.7485], ["O", 0.4595, 0.6771, 0.5884], ["O", 0.9973, 0.9339, 0.7462], ["Al", 0.8067, 0.1634, 0.7788], ["Ta", 0.4082, 0.6989, 0.8008], ["O", 0.5459, 0.6017, 0.8917], ["O", 0.8689, 0.2312, 0.7395], ["O", 0.9031, 0.2389, 0.6579], ["O", 0.136, 0.1177, 0.4244], ["O", 0.0941, 0.5354, 0.6792], ["O", 0.6893, 0.8893, 0.4675], ["Ta", 0.3871, 0.9372, 0.9195], ["O", 0.9388, 0.9, 0.8941], ["Al", 0.6859, 0.915, 0.7735], ["Al", 0.9192, 0.4215, 0.5796], ["O", 0.2227, 0.3019, 0.7351], ["O", 0.4684, 0.0114, 0.7363], ["Ta", 0.8764, 0.0341, 0.9143], ["O", 0.3067, 0.4908, 0.6005], ["Al", 0.8372, 0.396, 0.4886], ["O", 0.5986, 0.6626, 0.9752], ["O", 0.6782, 0.6526, 0.6802], ["O", 0.1882, 0.2942, 0.6563], ["Ta", 0.083, 0.3384, 0.5055], ["Ta", 0.2318, 0.8804, 0.5383], ["O", 0.7748, 0.5032, 0.9438], ["Al", 0.875, 0.6577, 0.783], ["O", 0.4512, 0.0686, 0.8937], ["O", 0.9266, 0.3647, 0.8756], ["O", 0.2743, 0.9033, 0.8843], ["O", 0.9887, 0.1265, 0.8788], ["O", 0.4192, 0.2503, 0.956], ["O", 0.1313, 0.6163, 0.9885], ["O", 0.0387, 0.782, 0.6805], ["O", 0.3029, 0.0029, 0.9608], ["O", 0.2356, 0.9111, 0.7221], ["O", 0.8389, 0.7654, 0.5273], ["Al", 0.0106, 0.7632, 0.9036], ["Ta", 0.5461, 0.1558, 0.7256], ["O", 0.5197, 0.7259, 0.4505], ["O", 0.0798, 0.9499, 0.8243], ["Ta", 0.7325, 0.5441, 0.6309], ["O", 0.0412, 0.3742, 0.6082], ["O", 0.3201, 0.4699, 0.6708], ["O", 0.9675, 0.9626, 0.4556], ["O", 0.1557, 0.7199, 0.528], ["O", 0.9255, 0.3534, 0.5311], ["O", 0.1899, 0.2715, 0.5433], ["O", 0.0134, 0.7844, 0.9534], ["O", 0.564, 0.4914, 0.6341], ["O", 0.158, 0.5135, 0.8392], ["O", 0.7373, 0.0521, 0.8859], ["O", 0.0302, 0.166, 0.5073], ["O", 0.1207, 0.1392, 0.9861], ["O", 0.6099, 0.1128, 0.9804], ["O", 0.2904, 0.0748, 0.7802], ["O", 0.545, 0.4805, 0.4584], ["Al", 0.7809, 0.6278, 0.5422], ["Al", 0.307, 0.2108, 0.5124], ["Ta", 0.5883, 0.0309, 0.8609], ["O", 0.3527, 0.6457, 0.8504], ["O", 0.8309, 0.0176, 0.5245], ["Ta", 0.229, 0.2235, 0.7821], ["O", 0.7632, 0.3001, 0.8105], ["O", 0.8096, 0.8223, 0.7869], ["O", 0.7478, 0.7196, 0.9105], ["O", 0.0777, 0.9616, 0.5329], ["Al", 0.9527, 0.8895, 0.7942], ["O", 0.7681, 0.2923, 0.461], ["Al", 0.6323, 0.5937, 0.4785], ["O", 0.2685, 0.7629, 0.461], ["O", 0.1501, 0.2906, 0.9179], ["O", 0.5951, 0.9336, 0.8178], ["Ta", 0.7349, 0.8876, 0.5201]]}, "definitions": "The barrier for holes is the channel's valence edge less the insulator's, and that for electrons is the insulator's conduction edge less the channel's. By our own rule, the glass's valence edge passes over one filled level for every 20 anions, which in oxides usually puts it 0.2 to 0.7 eV under the highest, and with nitrogen can put it further. Its conduction edge passes over up to as many empty levels that are spread over fewer than ten atoms.", "run_times": ["r²SCAN and HSE06 on the channel's crystal in our DFT code (8 atoms): 44 s on 16 vCPUs (Intel Xeon).", "melt, quench and vibrations of the glass with PET-MAD, 6 runs (110 atoms): 2,132 to 2,252 s each on 4 vCPUs (AMD EPYC).", "r²SCAN relaxation of the glass in our DFT code, 6 runs (110 atoms): 205 to 323 s each on 16 vCPUs (AMD EPYC, Intel Xeon).", "levels of the glass in our DFT code, once with HSE06 and twice with dielectric-dependent PBE0, 6 runs (110 atoms): 183 to 778 s each on 16 vCPUs (AMD EPYC, Intel Xeon).", "melt and quench of the insulator on the channel with PET-MAD, 10 runs (243 atoms): 1,032 to 1,824 s each on 16 vCPUs (AMD EPYC).", "r²SCAN relaxation of the stack in our DFT code, 10 runs (243 atoms): 218 to 941 s each on 16 vCPUs (AMD EPYC, Intel Xeon)."]}